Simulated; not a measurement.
{"formula": "Ba2Pd3AgGa4", "space_group": "P-4m2", "property": "optical response and colour of a metal", "method": {"name": "r²SCAN", "program": "dft", "known_error": "In our tests on 21 metals, its reflectance near 633 nm missed the measured one by 4 percentage points in the median, but by 19 to 28 in copper, TiN and AuAl₂, and in an earlier test by 38 in VN."}, "notes": ["The spectrum is that of independent particles, without local fields or spin–orbit coupling. The free electrons' damping isn't calculated, but taken as 0.1 eV. The transitions between bands are smeared by 0.1 eV, and their lifetimes, which would smooth peaks and dips, are left out.", "A reflectance is a flat surface's at normal incidence, and the colour is that of its mirror reflection in daylight. They and ε are means over polarisations. The film is free-standing and has that mean ε, and the sunlight is AM1.5G. The sphere is far smaller than the wavelength, and a value for a range is a mean over photon energy. The dip is the lowest clear local minimum from 390 to 750 nm, and its place is only rough.", "The lowest plasmon is taken as the first energy at which ε₁ rises through zero with an ε₂ under 2, or under 5 if that zero is sharp. The strongest peak of energy loss can lie far higher. Over 8 eV ε₁ often grazes zero, so the plasmon can be many eV wide, and another zero could have counted. Its energy hasn't been tested against measurement."], "values": {"unscreened_plasma_energy_of_free_electrons_eV": 4.25, "least_unscreened_plasma_energy_over_polarisations_eV": 3.1, "polarisation_of_plasmon_and_onset": "across c", "lowest_plasmon_eV": 11.02, "interband_onset_eV": null, "reflectance_percent": {"450 nm": 55, "550 nm": 72, "633 nm": 68, "650 nm": 68}, "permittivity_at_633_nm": {"ε1": -12, "ε2": 15}, "dip_in_reflectance": {"wavelength_nm": 650, "reflectance_percent": 68}, "interband_ε2": {"0.5 eV": 92, "0.75 eV": 51, "1 eV": 34, "1.25 eV": 28, "1.5 eV": 25, "2 eV": 15, "3 eV": 5.5, "5 eV": 4.6}, "plasmonic_quality_−ε1/ε2_at_633_nm": 0.76, "colour_CIELAB": {"L*": 87, "a*": -7, "b*": 13, "C*": 14}, "sunlight_absorbed_by_an_opaque_piece_percent": 31, "daylight_through_a_10_nm_film_percent": 35, "width_of_hyperbolic_range_eV": 0.0, "absorption_of_a_small_sphere_in_water_um2_per_um3": {"400 to 700 nm": 32, "700 to 1350 nm": 4.5}, "mean_interband_ε2_from_800_to_2500_nm": 42}, "structure": {"cell": {"a": 4.592, "c": 10.306}, "sites": [["Ba", "2g", 0, 0.5, 0.2494], ["Pd", "1a", 0, 0, 0], ["Pd", "2g", 0, 0.5, 0.6211], ["Ag", "1b", 0.5, 0.5, 0], ["Ga", "1c", 0.5, 0.5, 0.5], ["Ga", "1d", 0, 0, 0.5], ["Ga", "2g", 0, 0.5, 0.8783]], "relaxed_in": "r²SCAN", "starting_structure": "a calculated one from the Alexandria database"}, "ground_state": {"method": "r²SCAN", "program": "dft", "energy_above_hull_meV_per_atom": 53, "magnetic_order": "none"}, "notes_on_the_results": {"notes": ["The free electrons' plasma energy is 4.25 eV (4.7 across c and 3.1 along c). The plasmon is given for light polarised across c, where the crystal conducts best. That polarisation's ε₁ first rises through zero at 4.52 eV, but with an ε₂ of 4.5 that is too damped to count as a plasmon. With such a loss a zero counts only if its width is under a fifth of its energy, and this one's width is 3.36 eV. The lowest zero that is sharp, or has little loss, is the plasmon at 11.02 eV.", "For light polarised across c, the ε₂ of the transitions between bands is already over 1 at 0.3 eV, the lowest energy that is looked at, so no onset is given. A clear window, in which it stays under 1 just above the plasmon, is looked for only where the plasmon lies under 5 eV.", "At 633 nm, depending on the polarisation, it reflects 66% across c and 73% along c, a contrast of 7 points.", "The absorption of a small sphere of it in water has no strong, clear peak between 0.5 and 5 eV, but rises to 76 μm² per μm³ by 5 eV. The sphere's plasmon needs ε₁ near −3.5 and a small ε₂.", "From 5.89 eV to 6.46 eV, ε₁ is negative for one polarisation and positive for another, and that is the widest of several such stretches. But to count as hyperbolic it has to be larger in size than ε₂ in both, and no such range is 0.05 eV wide. Within that stretch it comes nearest at 5.97 eV, where ε is −0.42 + 4.0i across c and 0.39 + 3.4i along c."]}, "run_times": {"this_property": ["r²SCAN single point with independent-particle optics (10 atoms, 294 k-points, 147-point k-mesh for the optics, 164 bands, k·p interpolation between the k-points): 86 s on 4 vCPUs (AMD EPYC)."]}}